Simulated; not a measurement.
{"formula": "BaAmCl6", "space_group": "R-3", "property": "magnetic ground state among collinear orders", "method": {"name": "r²SCAN+rVV10", "program": "dft", "known_error": "On compounds of Ce, Yb and the actinides in our tests, it told rightly whether a magnet has a net moment or is an antiferromagnet in 29 of 41, and gave moments to 30 of 43 that have no magnetic order."}, "notes": ["The moments are spins alone, and a site's is that within a sphere whose radius is about 0.4 of its atom's shortest bond.", "The values with spin–orbit coupling rest on a further run, with no atom moved and the spins started along c. All the others leave it out.", "Nearly all the compounds of Am from which the hull is built are copies of like elements' compounds, so a missing competing phase is likelier than usual.", "A partly filled 5f shell has several states in r²SCAN, and a calculation can end in one that is up to 0.1 eV per atom above the lowest, with another gap and another ranking of the magnetic orders. In our tests against measurement, r²SCAN bound trivalent americium too weakly, by about 0.8 eV for each Am atom, and tetravalent by 0.4. So it can make americium divalent where it really isn't.", "The moments on americium are the spins alone, without the orbital moment, which opposes the spin and is usually as large or larger. The real moments on americium, and their order, may be quite different, or they may vanish.", "r²SCAN puts the filled 5f levels of americium too high and the empty ones too low, so the real gap may be much wider than r²SCAN's, as it was by 1.5 to 2 eV in our tests of three dioxides.", "The ground state's two gaps alone don't show whether spin–orbit coupling has inverted the bands.", "With spin–orbit coupling a gap in r²SCAN+rVV10 is usually too narrow, unless the bands are inverted, so it needn't be nearer the real one than the gap without."], "caution": "Some of these results are doubtful; see the notes after them.", "values": {"magnetic_order": "ferromagnetic", "kind_of_order_is_decided_in_this_method": false, "net_moment_μB_per_formula_unit": 5.0, "magnetisation_T": 0.23, "site_moments_μB": {"Am": 5.12, "Cl": -0.07}, "with_spin_orbit": {"sizes_of_spin_moments_μB": {"Am": 4.92}, "net_spin_moment_μB_per_formula_unit": 4.87}, "without_it_on_the_same_k_points": {"sizes_of_spin_moments_μB": {"Am": 5.12}, "net_spin_moment_μB_per_formula_unit": 5.0}, "list_of_orders": [{"order": "parallel spins", "energy_meV_per_magnetic_atom": 0}, {"order": "spins opposed in 2/3 of the Am–Am pairs at 6.60 Å and 2/3 at 7.70 Å", "energy_meV_per_magnetic_atom": 0.0}, {"order": "spins opposed in 2/3 of the Am–Am pairs at 6.60 Å and 1/3 at 7.70 Å", "energy_meV_per_magnetic_atom": 0.2}, {"order": "spins opposed in none of the Am–Am pairs at 6.60 Å and all at 7.70 Å", "energy_meV_per_magnetic_atom": 0.3}]}, "structure": {"cell": {"a": 6.602, "c": 20.055}, "sites": [["Ba", "3a", 0, 0, 0], ["Am", "3b", 0, 0, 0.5], ["Cl", "18f", 0.0513, 0.3331, 0.4203]], "relaxed_in": "r²SCAN+rVV10", "starting_structure": "a guess, made by putting other elements into another crystal's structure, with its cell estimated from like compounds, by learned potentials and a fit to DFT's volumes"}, "ground_state": {"method": "r²SCAN+rVV10", "program": "dft", "energy_above_hull_meV_per_atom": 110}, "notes_on_the_results": {"notes": ["By their coarse meshes of k-points, the list's energies can be several meV off.", "The lowest orders that were compared lie within 1 meV per magnetic atom of each other, so in this method the crystal would order only below about 10 K, if at all, unless other pairs of spins couple more strongly.", "One compound that might be among its lowest competing phases, Ba₄Am₃Cl₁₆ (structure by analogy, space group R-3, with 46 atoms in its primitive cell), went uncalculated, so the energy above the hull may be too low.", "The magnetic order is undecided, since the lowest states are too close to rank with confidence. One of them has opposed spins and no net moment, and the values are for another.", "This is the lowest state found from four collinear starts. The list's distances and energies, per Am, are from rougher runs with fewer k-points, on the structure relaxed from parallel spins. With the full k-points, and relaxed only where that promised a gain, the best other state lies within 0.1 meV per Am of it. The gap depends on the order: in r²SCAN+rVV10 and on the same k-points, another state, with opposed spins and no net moment, has a gap that is 0.06 eV wider."]}}